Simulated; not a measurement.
{"formula": "BiVO2(SeO3)2", "space_group": "P2_1/c", "property": "a calculation that gave no result", "of": "the gap in a hybrid made for molecules, with unscreened exchange at long range", "method": {"name": "a long-range corrected hybrid, starting from the crystal as relaxed in r²SCAN", "program": "The DFT code and perhaps", "settings": {"hybrid": "LC-wPBE"}, "in_general": "CAM-B3LYP (Yanai et al., 2004) and LC-ωPBE (Vydrov and Scuseria, 2006) lack a crystal's screening. Spin–orbit coupling and zero-point motion are left out. Allowing for those, in our tests CAM-B3LYP's gaps were 1 to 3 eV too wide in semiconductors and main-group oxides, and LC-ωPBE's 4 to 5, reaching 5 and 7 with partly filled d shells. CAM-B3LYP was within about 1 eV in alkali halides and alkaline-earth fluorides. The DFT code gives the levels and the moments. Our own scripts find the band edges, taking levels between the k-mesh's points from a like hybrid of shorter range."}, "notes": ["Its times may leave out other runs that it had begun."], "structure": {"cell": {"a": 6.836, "b": 7.13, "c": 27.323, "beta": 90.32}, "sites": [["Bi", "4e", 0.0726, 0.234, 0.2876], ["Bi", "4e", 0.3831, 0.7288, 0.3197], ["V", "4e", 0.3692, 0.0387, 0.5565], ["V", "4e", 0.394, 0.5216, 0.5583], ["Se", "4e", 0.0193, 0.2497, 0.4244], ["Se", "4e", 0.111, 0.2336, 0.1686], ["Se", "4e", 0.2096, 0.7488, 0.9565], ["Se", "4e", 0.4577, 0.7343, 0.1824], ["O", "4e", 0.0111, 0.5911, 0.8015], ["O", "4e", 0.0269, 0.564, 0.3033], ["O", "4e", 0.0424, 0.7373, 0.1352], ["O", "4e", 0.1065, 0.5617, 0.0522], ["O", "4e", 0.1122, 0.5586, 0.5561], ["O", "4e", 0.2006, 0.7443, 0.396], ["O", "4e", 0.3062, 0.2471, 0.0375], ["O", "4e", 0.3081, 0.2213, 0.2077], ["O", "4e", 0.3076, 0.7314, 0.2319], ["O", "4e", 0.3617, 0.5606, 0.4712], ["O", "4e", 0.3642, 0.558, 0.968], ["O", "4e", 0.3721, 0.0622, 0.3055], ["O", "4e", 0.373, 0.0947, 0.803], ["O", "4e", 0.4075, 0.0698, 0.6145], ["O", "4e", 0.4318, 0.0432, 0.1148], ["O", "4e", 0.4374, 0.7515, 0.5585]], "relaxed_in": "r²SCAN", "starting_structure": "a measured one from the Crystallography Open Database"}, "notes_on_the_results": {"notes": ["The run of LC-ωPBE didn't finish."]}, "run_times": {"this_calculation": ["LC-ωPBE single point (96 atoms, 9 k-points): 12 min on 32 vCPUs (AMD EPYC).", "The DFT code, double-range-separated hybrid single point with band energies, unfinished (96 atoms, 9 k-points, bands at 3 k-points): 13 h on 32 vCPUs (Intel Xeon).", "Together these used 407 vCPU-hours."]}}